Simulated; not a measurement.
{"formula": "WAl4", "space_group": "Cm", "property": "relaxed structure and formation energy", "method": {"name": "r²SCAN", "program": "our DFT code", "known_error": "On alloys and other crystals with few anions or none in our tests, it missed measured formation enthalpies by 0.05 eV per atom and volumes by 1.5% on average."}, "notes": ["A learned potential took the relaxation's first steps, and DFT finished it. No distortion of lower symmetry was looked for, except any that an order of spins or orbitals brings, so the crystal may be unstable against one.", "The values with spin–orbit coupling rest on a further run, with no atom moved. All the others leave it out. In our tests on six compounds, our DFT code and VASP differed by 0.01 eV per atom on average in the coupling's effect on the formation energy.", "The hull is built from a list of measured and predicted phases of these elements, in the same method. Most of those were relaxed by a learned potential and then loosely by DFT, which in a few left the potential's cell as it was.", "In our tests the cohesive energies of 22 transition metals missed by 0.4 eV per atom on average, and a compound carries its elements' errors in proportion.", "The states at the Fermi level are averaged over about 0.1 eV.", "A label such as W1 counts that element's sites, in the structure's order.", "The formation energy is relative to bcc W and fcc Al.", "Our list of phases has no other structure of this formula, so none was compared."], "values": {"formation_energy_eV_per_atom": -0.154, "energy_above_hull_meV_per_atom": 34, "cohesive_energy_eV_per_atom": 4.62, "band_gap_eV": 0.0, "states_at_fermi_level_per_eV_per_atom": 0.33, "unenhanced_sommerfeld_coefficient_mJ_per_K2_per_mol_of_atoms": 0.78, "density_g_per_cm3": 6.12, "volume_Å3_per_atom": 15.84, "magnetic_order": "none", "formation_energy_with_spin_orbit_eV_per_atom": -0.143, "band_gap_with_spin_orbit_eV": 0.0, "states_at_fermi_level_with_spin_orbit_per_eV_per_atom": 0.31, "dimensions_of_bonding": 3, "is_polar": true, "nearest_neighbours_Å": {"W–Al": 2.54, "Al–Al": 2.62}, "neighbours": {"W1": "10 Al at 2.55 to 2.81 Å and 2 W at 3.32 Å", "W2": "11 Al at 2.54 to 2.82 Å and 1 W at 3.32 Å", "Al1 and Al2": "9 Al at 2.64 to 3.19 Å and 4 W at 2.68 to 2.82 Å", "Al3": "3 W (1 at 2.63, 1 at 2.68 and 1 at 2.73 Å) and 9 Al at 2.64 to 3.31 Å", "Al4": "9 Al at 2.66 to 3.24 Å and 2 W at 2.73 and 2.79 Å", "Al5": "3 W (1 at 2.66, 1 at 2.72 and 1 at 2.74 Å) and 10 Al at 2.67 to 3.31 Å", "Al6": "2 W at 2.54 and 2.55 Å and 10 Al at 2.72 to 3.19 Å [distorted icosahedron]", "Al7": "9 Al at 2.62 to 3.05 Å and 2 W at 2.70 and 2.78 Å"}, "lowest_mixture_of_other_formulas": [{"formula": "WAl5", "space_group": "P6_322", "share_of_atoms": 0.6, "formation_energy_eV_per_atom": -0.18, "structure_is_from": "the Materials Project"}, {"formula": "WAl3", "space_group": "C2/m", "share_of_atoms": 0.4, "formation_energy_eV_per_atom": -0.199, "structure_is_by_analogy": true}], "energy_above_that_mixture_meV_per_atom": 34}, "measured": ["Measured: density 6.04 g/cm³ (X-ray)."], "structure": {"cell": {"a": 5.242, "b": 17.69, "c": 5.201, "beta": 99.76}, "sites": [["W", "2a", 0, 0, 0], ["W", "4b", 0.1609, 0.3634, 0.6635], ["Al", "2a", 0.4861, 0, 0.8404], ["Al", "2a", 0.8431, 0, 0.4791], ["Al", "4b", 0.1749, 0.1181, 0.7761], ["Al", "4b", 0.2984, 0.234, 0.4131], ["Al", "4b", 0.3167, 0.3753, 0.1874], ["Al", "4b", 0.336, 0.0769, 0.3028], ["Al", "4b", 0.4674, 0.2497, 0.9214]], "relaxed_in": "r²SCAN", "before_relaxation": {"source": "a calculated one from the Materials Project", "space_group": "Cm", "cell": {"a": 5.238, "b": 17.684, "c": 5.199, "beta": 99.7}, "sites": [["W", "2a", 0, 0, 0], ["W", "4b", 0.1607, 0.3634, 0.6632], ["Al", "2a", 0.486, 0, 0.8409], ["Al", "2a", 0.8436, 0, 0.4792], ["Al", "4b", 0.1753, 0.1183, 0.7773], ["Al", "4b", 0.2987, 0.2342, 0.4128], ["Al", "4b", 0.3148, 0.3754, 0.1868], ["Al", "4b", 0.3345, 0.077, 0.3039], ["Al", "4b", 0.4672, 0.2497, 0.9216]]}}, "notes_on_the_results": {"notes": ["The relaxed crystal is itself among the listed phases, one from the Materials Project, and the Materials Project or the COD lists a sample in its space group.", "No lower state came from starting with parallel or opposed spins."]}, "run_times": {"relaxation_and_ground_state": ["Our DFT code, r²SCAN single point, 5 runs (15 atoms): from 11 s (162 k-points, light settings) to 36 s (40 k-points, spin-polarised) on 4 vCPUs (AMD EPYC), summing to 90 s.", "Our DFT code, r²SCAN single point, 8 runs: from 8 s (15 atoms, 162 k-points, spin-polarised, light settings) to 2.0 min (30 atoms, 80 k-points, spin-polarised, light settings) on 16 vCPUs, summing to 5.5 min.", "Our DFT code, r²SCAN relaxation (15 atoms, 216 k-points, 6 steps): 35 s on 16 vCPUs (AMD EPYC).", "Our DFT code, r²SCAN single point with band energies (15 atoms, 224 k-points, bands at 346 k-points): 28 s on 16 vCPUs (AMD EPYC).", "Our DFT code, r²SCAN single point with density of states (15 atoms, 108 k-points, 864-point k-mesh for the density of states): 14 s on 16 vCPUs (AMD EPYC).", "Our DFT code, r²SCAN+SOC single point with density of states (15 atoms, 108 k-points, 864-point k-mesh for the density of states): 1.8 min on 16 vCPUs (AMD EPYC).", "Together these used 2.4 vCPU-hours."]}}